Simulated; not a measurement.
{"formula": "Sc2FeIrGa4", "space_group": "Amm2", "property": "relaxed structure and formation energy", "method": {"name": "r²SCAN", "program": "dft", "known_error": "On magnetic metals in our tests, it missed measured formation enthalpies by 0.08 eV per atom and volumes by 2% on average. Its competing phases and elements may have used any of our builds. Put on one zero, their energies agreed within 0.13 meV per atom in nine of ten, but about one magnetic run in fifty ended in another state."}, "notes": ["A learned potential took the relaxation's first steps, and DFT finished it. No distortion of lower symmetry was looked for, except any that an order of spins or orbitals brings, so the crystal may be unstable against one.", "The values with spin–orbit coupling rest on a further run, with no atom moved and the spins started along c. All the others leave it out.", "The hull is built from a list of measured and predicted phases of these elements, in the same method. Most of those were relaxed by a learned potential and then loosely by DFT, which in a few left the potential's cell as it was.", "In our tests the cohesive energies of 22 transition metals missed by 0.4 eV per atom on average, and a compound carries its elements' errors in proportion.", "The states at the Fermi level are averaged over about 0.1 eV.", "A label such as Sc1 counts that element's sites, in the structure's order.", "Our list of phases has no other structure of this formula, so none was compared.", "r²SCAN puts the magnetic metals Cr, Fe and Co too low in energy beside many of their compounds, so one that has been made can seem unstable, most of all where that element is among its competing phases. In our tests, the formation energies of CoSb, Co₂P, Zr₂Co, HfCo₂, FeGe, FeSi and Cr₃Si lay about 0.1 to 0.2 eV per atom above measured ones, but those of Pt's alloys with Cr or Fe (CrPt₃, FePt, FePt₃ and Fe₃Pt) lay about as far below.", "r²SCAN can give a metal moments that are too large, or that the real one lacks, and can choose the wrong order."], "values": {"formation_energy_eV_per_atom": -0.585, "energy_above_hull_meV_per_atom": 104, "cohesive_energy_eV_per_atom": 4.49, "band_gap_eV": 0.0, "states_at_fermi_level_per_eV_per_atom": 0.51, "unenhanced_sommerfeld_coefficient_mJ_per_K2_per_mol_of_atoms": 1.21, "density_g_per_cm3": 7.82, "volume_Å3_per_atom": 16.38, "magnetic_order": "antiferromagnetic", "kind_of_order_is_decided_in_this_method": true, "net_moment_μB_per_formula_unit": 0.0, "formation_energy_with_spin_orbit_eV_per_atom": -0.582, "band_gap_with_spin_orbit_eV": 0.0, "states_at_fermi_level_with_spin_orbit_per_eV_per_atom": 0.51, "dimensions_of_bonding": 3, "is_polar": true, "nearest_neighbours_Å": {"Fe–Ga": 2.5, "Ga–Ga": 2.52, "Ir–Ga": 2.55, "Sc–Ir": 2.81, "Sc–Ga": 2.85}, "neighbours": {"Sc1": "10 Ga (4 at 2.85, 2 at 3.10 and 4 at 3.20 Å), 3 Fe (1 at 2.85 and 2 at 2.92 Å), 2 Ir at 3.44 Å and 2 Sc at 3.61 Å", "Sc2": "3 Ir (1 at 2.81 and 2 at 2.95 Å), 10 Ga (4 at 2.89, 2 at 3.14 and 4 at 3.20 Å), 2 Fe at 3.46 Å and 2 Sc at 3.61 Å", "Fe": "6 Ga (2 at 2.50 and 4 at 2.53 Å) and 3 Sc (1 at 2.85 and 2 at 2.92 Å)", "Ir": "6 Ga at 2.55 Å and 3 Sc (1 at 2.81 and 2 at 2.95 Å)", "Ga1": "2 Ga at 2.52 and 2.64 Å, 2 Fe at 2.53 Å, 1 Ir at 2.55 Å and 5 Sc (2 at 2.89, 1 at 3.10 and 2 at 3.20 Å)", "Ga2": "1 Fe at 2.50 Å, 2 Ir at 2.55 Å, 2 Ga at 2.62 and 2.64 Å and 5 Sc (2 at 2.85, 1 at 3.14 and 2 at 3.20 Å)"}, "shortest_distances_of_other_pairs_Å": {"Fe–Ir": 3.93}, "lowest_mixture_of_other_formulas": [{"formula": "Sc3IrGa5", "space_group": "P-62m", "share_of_atoms": 0.583, "formation_energy_eV_per_atom": -0.812, "structure_is_by_analogy": true}, {"formula": "Fe3Ga", "space_group": "Pm-3m", "share_of_atoms": 0.167, "formation_energy_eV_per_atom": -0.126, "structure_is_from": "the Materials Project"}, {"formula": "Sc2Ir3Ga9", "space_group": "Cmcm", "share_of_atoms": 0.146, "formation_energy_eV_per_atom": -0.663, "structure_is_by_analogy": true}, {"formula": "Sc6Ir5Ga7", "space_group": "P6_3/mcm", "share_of_atoms": 0.104, "formation_energy_eV_per_atom": -0.943, "structure_is_from": "OQMD"}], "energy_above_that_mixture_meV_per_atom": 104}, "structure": {"cell": {"a": 6.449, "b": 4.126, "c": 9.852}, "sites": [["Sc", "2a", 0, 0, 0], ["Sc", "2b", 0.5, 0, 0.1636], ["Fe", "2a", 0, 0, 0.2898], ["Ir", "2b", 0.5, 0, 0.8783], ["Ga", "4c", 0.1957, 0, 0.7128], ["Ga", "4c", 0.2968, 0, 0.4536]], "relaxed_in": "r²SCAN", "before_relaxation": {"source": "a calculated one from the Open Quantum Materials Database", "space_group": "Amm2", "cell": {"a": 6.59, "b": 4.125, "c": 9.752}, "sites": [["Sc", "2a", 0, 0, 0], ["Sc", "2b", 0.5, 0, 0.1571], ["Fe", "2a", 0, 0, 0.282], ["Ir", "2b", 0.5, 0, 0.8729], ["Ga", "4c", 0.1941, 0, 0.7101], ["Ga", "4c", 0.2932, 0, 0.4421]]}}, "notes_on_the_results": {"notes": ["The formation energy is relative to hcp Sc (ferromagnetic in r²SCAN, unlike the real metal; the moments lower that metal by about 40 meV per Sc atom), ferromagnetic bcc Fe, fcc Ir and α-Ga."]}, "run_times": {"relaxation_and_ground_state": ["The learned potential PET-OMat, first guess at the structure, which DFT may not use (8 atoms): 8 s on 4 vCPUs (Intel Xeon).", "r²SCAN single point, 5 runs (8 atoms): from 18 s (72 k-points, spin-polarised) to 42 s (360 k-points, spin-polarised, light settings) on 4 vCPUs (Intel Xeon), summing to 2.5 min.", "r²SCAN single point, 8 runs (spin-polarised): from 11 s (16 atoms, 160 k-points, light settings) to 69 s (16 atoms, 384 k-points) on 16 vCPUs, summing to 4.4 min.", "r²SCAN relaxation, 3 runs (spin-polarised): from 31 s (8 atoms, 288 k-points, 6 steps) to 75 s (16 atoms, 384 k-points, 4 steps) on 16 vCPUs, summing to 2.4 min.", "r²SCAN single point with band energies (16 atoms, 384 k-points, bands at 198 k-points, spin-polarised): 3.6 min on 16 vCPUs (Intel Xeon).", "r²SCAN single point with density of states (16 atoms, 96 k-points, 768-point k-mesh for the density of states, spin-polarised): 67 s on 16 vCPUs (Intel Xeon).", "r²SCAN+SOC single point with density of states (16 atoms, 96 k-points, 768-point k-mesh for the density of states): 81 s on 16 vCPUs (AMD EPYC).", "Together these used 3.6 vCPU-hours."]}}